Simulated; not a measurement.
{"series": "cyclo[CCHCHCH(O)CHCH]* → cyclo[CCCHCH(O)CHCH]* + H*, on the clean faces of conductors", "what_changes": "the face", "about": "These values are gathered from the members' own records, and the series may have further members that aren't given here. A pair of members is compared in the methods that have both. The methods disagree on it if two put it in opposite orders, each by more than any stated margin, and it's otherwise too close to tell if one is within that margin. Signs are counted likewise. A percentage is null where the mean size is within the margin. Agreement between methods doesn't show that they're right.", "quantities": [{"quantity": "the reaction's energy, in eV", "methods_and_checks": ["Plane-wave PAW DFT. rev-vdW-DF2 made the structures and vibrations, from starts that learned potentials proposed, and r²SCAN+rVV10, optB88-vdW and RPBE are single points on those structures. optB88-vdW is close kin to rev-vdW-DF2, so their agreement shows little, and RPBE has no dispersion, so it binds large fragments too weakly. A star marks what is adsorbed. Each fragment is alone in its cell on a clean face, where a film that grows is crowded and rough. Energies are electronic, with no zero-point energy unless they say so. Against 9 binding energies of H, O and small molecules on Ru, Rh and Ir, derived from measurements, the mean absolute error was 0.33 eV (29% of the mean size) in rev-vdW-DF2, 0.49 (43%) in r²SCAN+rVV10, 0.33 (29%) in optB88-vdW and 0.29 (25%) in RPBE. In rev-vdW-DF2, all of them were too strong. RPBE's error is mostly that of NH₃ and two alkanes, which it binds too weakly or not at all. In rev-vdW-DF2, 7 differences between them of over 0.2 eV (0.61 on average) were 25% off, and 100% had the right sign. So rev-vdW-DF2 missed our pass mark (0.2 eV and 25%, with differences under 50% off and 85% right in sign). Trends between faces are barely tested. No measured case had a halogen, a precursor or a large ligand, or was on Mo or a compound."], "members": [{"member": "Ir(100)", "rev-vdW-DF2": -0.02, "r²SCAN+rVV10": -0.04, "optB88-vdW": 0.02, "RPBE": -0.07}, {"member": "Mo(110)", "rev-vdW-DF2": -0.58, "r²SCAN+rVV10": -0.67, "optB88-vdW": -0.56, "RPBE": -0.58}, {"member": "Ru(10-15)", "rev-vdW-DF2": -0.09, "r²SCAN+rVV10": -0.14, "optB88-vdW": 0.01, "RPBE": 0.06}], "agreement": {"margin": 0.05, "all methods but RPBE": {"on_each_member's_sign": {"agree": 1, "disagree": 0, "too_close_to_tell": 2}, "on_each_pair's_order": {"agree": 2, "disagree": 0, "too_close_to_tell": 1}}, "all methods": {"on_each_member's_sign": {"agree": 1, "disagree": 1, "too_close_to_tell": 1}, "on_each_pair's_order": {"agree": 2, "disagree": 1}}, "r²SCAN+rVV10 against rev-vdW-DF2": {"on_each_member's_sign": {"agree": 2, "disagree": 0, "too_close_to_tell": 1}, "on_each_pair's_order": {"agree": 3, "disagree": 0}, "mean_difference": -0.0533, "mean_absolute_difference_as_percent_of_the_mean_size": 23.2, "mean_absolute_difference_in_changes_between_members_as_percent_of_their_mean_size": 12.5}, "optB88-vdW against rev-vdW-DF2": {"on_each_member's_sign": {"agree": 1, "disagree": 0, "too_close_to_tell": 2}, "on_each_pair's_order": {"agree": 2, "disagree": 0, "too_close_to_tell": 1}, "mean_difference": 0.0533, "mean_absolute_difference_as_percent_of_the_mean_size": 23.2, "mean_absolute_difference_in_changes_between_members_as_percent_of_their_mean_size": 14.3}, "RPBE against rev-vdW-DF2": {"on_each_member's_sign": {"agree": 1, "disagree": 1, "too_close_to_tell": 1}, "on_each_pair's_order": {"agree": 2, "disagree": 1}, "mean_difference": 0.0333, "mean_absolute_difference_as_percent_of_the_mean_size": 29.0, "mean_absolute_difference_in_changes_between_members_as_percent_of_their_mean_size": 35.7}}}, {"quantity": "the barrier, as the rise from the reactants to the highest of them, the top and the products, in eV", "methods_and_checks": ["Plane-wave PAW DFT. rev-vdW-DF2 made the structures and vibrations, from starts that learned potentials proposed, and r²SCAN+rVV10, optB88-vdW and RPBE are single points on those structures. optB88-vdW is close kin to rev-vdW-DF2, so their agreement shows little, and RPBE has no dispersion, so it binds large fragments too weakly. A star marks what is adsorbed. Each fragment is alone in its cell on a clean face, where a film that grows is crowded and rough. Energies are electronic, with no zero-point energy unless they say so. Against 15 barriers of small molecules on Ru, Rh, Ir and NiAl, derived from measurements (three are those of functionals that match molecular beams, one of them RPBE), the mean absolute error was 0.41 eV (46% of the mean size) in rev-vdW-DF2, 0.50 (55%) in r²SCAN+rVV10, 0.35 (39%) in optB88-vdW and 0.16 (18%) in RPBE. On average rev-vdW-DF2 put the 7 from the gas 0.56 eV (77%) too low, the 5 splittings on the surface 0.29 eV (31%) too low and the 3 recombinations 0.28 eV (22%) too high. In rev-vdW-DF2, 29 differences between them of over 0.2 eV (0.87 on average) were 58% off, and 86% had the right sign. So rev-vdW-DF2 missed our pass mark (0.2 eV and 25%, with differences under 50% off and 85% right in sign). RPBE met it. Trends between faces are barely tested. No measured case had a halogen, a precursor or a large ligand, or was on Mo or a silicide."], "members": [{"member": "Ir(100)", "rev-vdW-DF2": 0.58, "r²SCAN+rVV10": 0.61, "optB88-vdW": 0.63, "RPBE": 0.52}, {"member": "Mo(110)", "rev-vdW-DF2": 0.37, "r²SCAN+rVV10": 0.39, "optB88-vdW": 0.42, "RPBE": 0.4}, {"member": "Ru(10-15)", "rev-vdW-DF2": 0.73, "r²SCAN+rVV10": 0.74, "optB88-vdW": 0.84, "RPBE": 0.88}], "agreement": {"margin": 0.05, "all methods but RPBE": {"on_each_member's_sign": {"agree": 3, "disagree": 0}, "on_each_pair's_order": {"agree": 3, "disagree": 0}}, "all methods": {"on_each_member's_sign": {"agree": 3, "disagree": 0}, "on_each_pair's_order": {"agree": 3, "disagree": 0}}, "r²SCAN+rVV10 against rev-vdW-DF2": {"on_each_member's_sign": {"agree": 3, "disagree": 0}, "on_each_pair's_order": {"agree": 3, "disagree": 0}, "mean_difference": 0.02, "mean_absolute_difference_as_percent_of_the_mean_size": 3.6, "mean_absolute_difference_in_changes_between_members_as_percent_of_their_mean_size": 5.6}, "optB88-vdW against rev-vdW-DF2": {"on_each_member's_sign": {"agree": 3, "disagree": 0}, "on_each_pair's_order": {"agree": 3, "disagree": 0}, "mean_difference": 0.07, "mean_absolute_difference_as_percent_of_the_mean_size": 12.5, "mean_absolute_difference_in_changes_between_members_as_percent_of_their_mean_size": 16.7}, "RPBE against rev-vdW-DF2": {"on_each_member's_sign": {"agree": 3, "disagree": 0}, "on_each_pair's_order": {"agree": 3, "disagree": 0}, "mean_difference": 0.04, "mean_absolute_difference_as_percent_of_the_mean_size": 14.3, "mean_absolute_difference_in_changes_between_members_as_percent_of_their_mean_size": 58.3}}}]}